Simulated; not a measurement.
{"title": "Selective deposition: a molecule's loss from a full layer of MeSH [methanethiol] on bare W(110), by heat", "notation": "A star marks what is bound to the surface. Where an atom or a bond is called the face's, it may be the layer's.", "scope": "Only a few sorts of loss were searched, and “the by-product” is whatever leaves the layer. The molecule's going back as it came isn't among them. What a scission leaves on the metal wasn't followed further. No other isomer of what leaves was searched.", "series": [{"series": "Selective deposition: a molecule's loss from a layer of MeSH [methanethiol] on each surface, by heat", "what_changes": "the surface"}, {"series": "Selective deposition: a molecule's loss from a layer of each inhibitor on bare W(110), by heat", "what_changes": "the inhibitor"}], "method": {"slab": "The slab was cut from the bulk crystal, with 4 atomic layers. The lowest 2 are held at the bulk's places. Its pattern was then repeated in a wider cell. It carries a layer of CH₃S from MeSH, held by S–W bonds (MeSH → CH₃S* + ½ H₂), with 12 in the cell, or 8.1 per nm². Learned potentials proposed that packing, and it's full by our own criterion. For each sort of loss up to three molecules were tried, from the half that the potential finds better held (or the nearest pairs, for a disulfide), and the easiest is given. A weaker one may go sooner, and the last ones later. For this record DFT relaxed all but the 42 held atoms of the slab's 144 (W₈₄C₁₂H₃₆S₁₂), in a periodic cell of 12.94 by 12.94 Å at 118° (1.48 nm²) that is 27.5 Å high.", "dft": "Plane-wave PAW DFT, with a cutoff of 510 eV (around which the plane waves fade out), a 2×2 mesh of k-points shifted from Γ by 0.5 and 0.5 of a step, Gaussian smearing of 0.2 eV and a dipole correction. Structures were converged on r²SCAN+rVV10's own forces, to 0.03 eV/Å unless a doubt says otherwise, by our optimiser, in which a learned potential only chooses the next point. Each energy is then a single point with a search for lower electronic states, magnetic ones included. The values in optB88-vdW, rev-vdW-DF2 and RPBE are such single points on r²SCAN+rVV10's structures, and not those methods' own minima or saddles. RPBE has no dispersion term, so can put a state that dispersion binds, as it does a large adsorbed molecule, far too high.", "search_for_reactions": "The sorts of reaction were chosen by rule, from the molecule's groups and the face's sites. Each was searched with the potential PET-MAD (PET-MAD-S 1.6, learned from r²SCAN without spin), with D3(BJ) added, from many conformers at a few sites of each kind, by climbing from half-made bonds and by driving them. DFT followed the likeliest paths of the likeliest sorts, going by their tops and by how firmly their products are held. A product is its own path's, and a lower one may lie at another site. A saddle has a negative curvature in DFT, and was followed down on both sides. No barrier was searched for between the layer and a path's own start. A lower path, or another reaction altogether, may exist.", "warnings": "The optimiser's points go through the program's interface for dynamics, which can warn of a trajectory's energy whenever the search jumps to an unrelated structure. A real change of electronic state at a given structure shows against its single point, and is then listed as a doubt.", "states": "All of these are r²SCAN+rVV10's, unless a key names another method. An atom's number is its place in the cell, and a bonded neighbour is any atom within about 1.3 times the sum of the covalent radii, which at a saddle can be a mere contact. Energies count from the surface before the step, with any arriving gas far away. An imaginary wavenumber is from DFT's curvature along a direction that the optimiser's model gave, so its size is a lower limit. The dipole is the whole cell's, and is positive where its positive end is on top. Lists of vibrations hold the other atoms still, and so can give a smaller imaginary one. Positions are those of the molecule and the atoms that hold it, with the vacuum along +z."}, "known_errors": ["This method's transition states missed our check against measurements: r²SCAN+rVV10 put 18 of 19, mostly of small molecules on silicon and metals, lower against the gas than experiments do, and was off by 0.38 eV on average (76% of their mean size, or 3.7 decades in a rate at 250 °C), and rev-vdW-DF2 by 0.30 eV (59%). A second check judged r²SCAN+rVV10's mean errors by pass marks that we fixed beforehand. Its measurements are mostly of small molecules, and its desorptions mostly of weakly bound ones, near 200 K. The 55 free-energy barriers to desorption from metals were 22% off, mostly too high, which passes, but is no better than guessing one value for all (rev-vdW-DF2 was 30% off, mostly too low, and misses). Without Au and Ag r²SCAN+rVV10's error is 32%, which would miss. The 31 on bare oxides and graphite were 18% off, which passes (rev-vdW-DF2 was 29% off, and misses). The 20 prefactors of desorption were 1.5 decades off, mostly too high, which only just passes, but is no better than guessing one value for all. The 16 free-energy barriers to a first reaction on metals were 26% off, mostly too low, which misses (rev-vdW-DF2 was 26% off, mostly too low, and misses). The 14 free-energy barriers to a layer's decomposition on metals were 51% off, mostly too high, which misses, and is no better than guessing one value for all (rev-vdW-DF2 was 50% off, and misses). The worst was four times too high, in a perfect layer that left its fragments no free site, and 3 more layers gave no value. The 10 chances that a precursor reacts at a collision were 4.2 decades off, too high in 8, which misses, and is no better than guessing one value for all (rev-vdW-DF2 was 4.0 decades off, too high in 8, and misses). About half of those references are our estimates from the dose that saturates a face, whereas the calculation is for its best site. The 12 chances that H₂ or CH₄ reacts at a collision with a metal were 1.6 decades off, too high in 12, which passes (rev-vdW-DF2 was 1.0 decades off, too high in 10, and passes). The 43 full layers' densities were 27% off, which misses. On metals the outcome was right for 42 of 43 molecules that react on heating, and 18 of 27 that leave whole, which misses. Another 5 of its slowest cases hadn't ended. No rate was checked for a precursor of Mo, Ru or Hf, on a native oxide, or for any precursor on a layer.", "Outside the rates, energies are electronic ones, extrapolated to no smearing, with no zero-point, thermal or entropy terms and no spin–orbit coupling. They hold for this slab and coverage, and the slab's size wasn't varied for this case.", "The layer is one small, perfect patch, and its neighbours' rearranging adds noise to every energy. A molecule beside a gap, a step or an earlier loss may go much sooner. One that has made further bonds to the face or to its neighbours, which this layer leaves out, may go much later.", "These are calculated steps on ideal slabs, and no forecast of whether or where a film grows, even where the methods agree. A rule that we built on such steps called 22 of 50 published cases of selective deposition rightly (44%), where always saying “no selectivity” gets 25."], "doubts": ["Some of these results are doubtful; see the notes after them."], "reactions": [{"sort": "S–C scission", "equation": "CH₃S* → CH₃* + S*", "reacting_bonds": {"where_the_path's_search_began": "with the C brought to a W atom bonded to one S and ten W, for the first molecule that was tried", "bonds_to_break": ["S111–C110"], "pairs_that_the_search_drew_together": ["C110–W72"]}, "outcome": "One saddle was found on the path.", "doubts": ["Some of these results are doubtful; see the notes after them."], "values": [{"quantity": "energy of the highest saddle, from the surface before it", "eV": {"r²SCAN+rVV10": 0.82, "optB88-vdW": 0.92, "rev-vdW-DF2": 0.83, "RPBE": 1.03}, "agreement": "The slab's 3 methods with dispersion agree on the sign, and span 0.10 eV, or 12% of r²SCAN+rVV10's value. RPBE, without dispersion, has the same sign as r²SCAN+rVV10."}, {"quantity": "reaction energy with all the products on the surface, from the surface before it", "eV": {"r²SCAN+rVV10": 0.14, "optB88-vdW": 0.24, "rev-vdW-DF2": 0.19, "RPBE": 0.5}, "agreement": "The slab's 3 methods with dispersion agree on the sign, and span 0.10 eV, or 71% of r²SCAN+rVV10's value. RPBE, without dispersion, has the same sign as r²SCAN+rVV10."}], "states": [{"state": "the path's start", "is": "a minimum", "energy_eV": 0.59, "lengths_Å": {"S111–C110": 1.85, "C110–W72": 2.83}, "other_bonds_since_the_reactants": "W64–S106 and W70–S126 formed, and W70–S106 parted"}, {"state": "the saddle", "is": "a saddle", "energy_eV": 0.82, "lengths_Å": {"S111–C110": 2.15, "C110–W72": 2.56}, "imaginary_wavenumber_per_cm": 382, "bonded_neighbours_Å": {"W72": "S111 2.50, C110 2.56, 10 W at 2.70 to 3.21", "C110": "H114 1.08, H112 1.08, H113 1.10, S111 2.15, W72 2.56", "S111": "C110 2.15, W67 2.35, W68 2.40, W72 2.50"}, "bader_charges_e": {"W72": 0.31, "C110": -0.23, "S111": -0.67}, "work_function_eV": 2.64, "dipole_e_Å": 1.98, "other_bonds_since_the_reactants": "W64–S106 and W70–S126 formed, and W70–S106 parted"}, {"state": "the path's end", "is": "a minimum", "energy_eV": 0.14, "lengths_Å": {"S111–C110": 2.67, "C110–W72": 2.27}, "bonded_neighbours_Å": {"W72": "C110 2.27, S111 2.44, 10 W at 2.70 to 3.32", "C110": "H113 1.08, H114 1.09, H112 1.09, W72 2.27", "S111": "W67 2.34, W68 2.39, W72 2.44"}, "bader_charges_e": {"W72": 0.57, "C110": -0.31, "S111": -0.83}, "work_function_eV": 2.76, "dipole_e_Å": 1.88, "other_bonds_since_the_reactants": "W64–S106 and W70–S126 formed, and W70–S106 parted"}], "vibrations_at_its_top": {"method": "r²SCAN+rVV10, harmonic, with imaginary wavenumbers written as negative", "moving_atoms": "CH3SW", "zero_point_energy_less_the_reactants_eV": -0.07, "wavenumbers_per_cm": [3205, 3124, 2927, 1402, 1370, 1111, 802, 637, 331, 311, 303, 259, 235, 230, 144, 138, 131, -381]}, "positions_Å": {"the saddle": "W67 5.20 -0.65 12.60; W68 5.11 2.30 12.86; W72 7.72 0.56 12.73; C110 7.86 0.55 15.29; S111 5.88 0.65 14.43; H112 7.61 -0.35 15.84; H113 8.86 0.49 14.84; H114 7.77 1.46 15.87", "the path's end": "W67 5.18 -0.62 12.59; W68 5.07 2.28 12.82; W72 7.78 0.53 12.91; C110 8.42 0.43 15.09; S111 5.85 0.68 14.41; H112 7.84 -0.35 15.59; H113 9.47 0.23 15.25; H114 8.18 1.37 15.59"}, "notes_on_the_results": {"doubts": ["The path's start lies 0.59 eV above the surface before the step. No path up to it was converged, so a higher saddle may lie there.", "By the path's start, W64–S106 formed, and W70–S106 parted too. The energies include that."]}}], "rates": {"about": "Rates are by transition-state theory, from each named method's energies on r²SCAN+rVV10's structures, with a value for each temperature. The spread is the range of the methods' logarithms. rev-vdW-DF2 and optB88-vdW are close kin, so their agreement shows little. Gases are ideal, with their translation, rigid rotation, symmetry number and spin. Calculated vibrations are r²SCAN+rVV10's harmonic ones, of the whole molecule and of the surface's light atoms that it engages. A small imaginary one counts as real, and any under 50 cm⁻¹ is raised to that. Estimated vibrations come from a rule of ours, which turns a gas's rigid motions into soft vibrations and is fitted to calculated ones, so their prefactors are only typical ones. On 919 calculated states, most of them outside that fit, it misses the free energy's thermal part by 12% on average (about 13-fold in a rate at 280 °C), and by far more with bulky ligands, so it's shifted to match a like calculated state where there is one. “At once” marks a constant over kT/h, about 10¹³ s⁻¹, where this theory fails and no spread is given. A reaction's rate is how fast an unreacted site is converted for good, if that were its only reaction. A product can fall back until its by-product leaves, or until a further step uses it up, which is assumed to take a second. Only the time that a site spends unreacted is counted, so a rate can exceed that step's. Tunnelling, other conformers and a weakly bound molecule's free gliding are left out, so the spread isn't the whole error. These are single steps on an ideal face, and not rates of growth.", "celsius": [150, 250, 350, 450], "reactions": [{"equation": "CH₃S* → CH₃* + S*", "note": "By r²SCAN+rVV10 at 150 °C its product mostly falls back, so its rate rests on the assumed further step, and would be higher if that is quicker, as when its parts move apart on the metal or one of them desorbs.", "vibrations": "calculated and estimated", "over_its_transition_state": {"log10_prefactor_per_second_at_250_C": 13.1, "arrhenius_activation_energy_eV_at_250_C": {"r²SCAN+rVV10": 0.78, "rev-vdW-DF2": 0.79, "optB88-vdW": 0.88}, "log10_rate_constant_per_second": {"r²SCAN+rVV10": [3.7, 5.5, 6.7, 7.6], "rev-vdW-DF2": [3.7, 5.5, 6.7, 7.6], "optB88-vdW": [2.6, 4.6, 5.9, 6.9], "spread": [1.1, 0.9, 0.8, 0.7]}}, "log10_reverse_rate_constant_per_second": {"r²SCAN+rVV10": [4.8, 6.5, 7.6, 8.4], "rev-vdW-DF2": [5.3, 6.9, 7.9, 8.7], "optB88-vdW": [4.8, 6.5, 7.6, 8.4], "spread": [0.5, 0.4, 0.3, 0.3]}, "log10_rate_of_first_reaching_its_product_per_site_per_second": {"r²SCAN+rVV10": [3.7, 5.5, 6.7, 7.6], "rev-vdW-DF2": [3.7, 5.5, 6.7, 7.6], "optB88-vdW": [2.6, 4.6, 5.9, 6.9], "spread": [1.1, 0.9, 0.8, 0.7]}, "log10_rate_per_site_per_second": {"r²SCAN+rVV10": [-1.1, -0.9, -0.9, -0.8], "rev-vdW-DF2": [-1.6, -1.4, -1.2, -1.1], "optB88-vdW": [-2.3, -1.9, -1.7, -1.5], "spread": [1.2, 1.0, 0.8, 0.7]}}]}, "notes_on_the_results": {"doubts": ["In CH₃S* → CH₃* + S* nothing was followed to the gas. Its products lie where the path ended, which may be far above their lowest places. So the molecule may decompose nearly as fast as it crosses that top."]}, "run_times": ["r²SCAN+rVV10 relaxation, with the learned potential PET-MAD choosing the steps, 2 runs (144 atoms): 206 to 399 s each on 16 vCPUs (Intel Xeon).", "r²SCAN+rVV10 single point, with a search for lower electronic states, 5 runs (144 atoms): 931 to 3,052 s each on 16 vCPUs (AMD EPYC, Intel Xeon).", "search for the step's paths with the learned potential PET-MAD and D3(BJ) (144 atoms): 3,868 s on 32 vCPUs (AMD EPYC).", "r²SCAN+rVV10 search for saddles and their ends in the DFT code, with the learned potential PET-MAD choosing the steps (144 atoms): 2,059 s on 16 vCPUs (AMD EPYC).", "rev-vdW-DF2 single point, with a search for lower electronic states (144 atoms): 822 s on 16 vCPUs (Intel Xeon).", "optB88-vdW single point, with a search for lower electronic states (144 atoms): 738 s on 16 vCPUs (Intel Xeon).", "RPBE single point, with a search for lower electronic states (144 atoms): 798 s on 16 vCPUs (Intel Xeon).", "rev-vdW-DF2 single points on 2 structures in the DFT code, with a search for lower electronic states (144 atoms): 3,375 s on 16 vCPUs (Intel Xeon).", "optB88-vdW single points on 2 structures in the DFT code, with a search for lower electronic states (144 atoms): 1,637 s on 16 vCPUs (Intel Xeon).", "RPBE single points on 2 structures in the DFT code, with a search for lower electronic states (144 atoms): 906 s on 16 vCPUs (AMD EPYC).", "r²SCAN+rVV10 force constants by finite differences in the DFT code, 2 runs (144 atoms): 1,821 to 2,514 s each on 16 vCPUs (AMD EPYC, Intel Xeon)."]}